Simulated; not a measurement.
{"formula": "BaTe", "space_group": "Fm-3m", "property": "surface energy and band edges", "of": {"face": "(1 1 0)", "termination": "half a plane of BaTe, with BaTe at 2.48 Å beneath it as cut"}, "method": {"name": "r²SCAN+rVV10 on a slab, with HSE06 for the band edges that are marked so", "program": "dft", "known_error": "In our tests on ten faces, ionisation energies were on average 0.4 eV off in HSE06 and 0.8 in r²SCAN, and up to 1.1 and 1.7 too low (MgO), and seven faces' affinities 0.3 and 0.4 eV off on average, and up to 0.9 and 1.2; the surface energy is untested."}, "notes": ["The cut leaves half of one plane on each side, and a face that ends in a whole plane can have very different values.", "The cut breaks 11.5 Ba–Te (3.51 Å) bonds per nm², for the two new faces together.", "The slab is bare and stoichiometric. A learned potential (PET-OMat) chose its cut and starting positions, from which r²SCAN+rVV10 relaxed it, with its middle held. A reconstruction may have been missed.", "The remaining notes are on the crystal's structure and ground state.", "The gap in r²SCAN+rVV10 is typically 20 to 30% too narrow, by our tests.", "With spin–orbit coupling a gap in r²SCAN+rVV10 is usually too narrow, so it needn't be nearer the real one than the gap without."], "values": {"surface_energy_J_per_m2": 0.56, "ionisation_energy_eV": 4.59, "electron_affinity_eV": 2.68, "ionisation_energy_hse06_eV": 4.8, "electron_affinity_hse06_eV": 2.5, "gap_at_face_eV": 1.91, "tensile_surface_stress_averaged_over_directions_N_per_m": 0.3, "outer_atoms_move_out_from_slab_middle_A": {"Ba": -0.22, "Te": -0.06}}, "measured": ["Measured on BaTe (cubic, Fm-3m): electron affinity 1.43 eV (298 K).", "Measured on BaTe (cubic, Fm-3m): ionisation energy 4.8 eV (298 K, photoelectric threshold)."], "structure": {"cell": {"a": 7.016}, "sites": [["Ba", "4a", 0, 0, 0], ["Te", "4b", 0.5, 0.5, 0.5]], "relaxed_in": "r²SCAN+rVV10", "starting_structure": "a measured one from the Crystallography Open Database", "slab": {"atoms": 36, "thickness_A": 22.3, "surface_cell": {"a": 7.02, "b": 9.92, "gamma": 90.0}}}, "ground_state": {"method": "r²SCAN+rVV10", "program": "dft", "energy_above_hull_meV_per_atom": 0, "magnetic_order": "none"}, "notes_on_the_results": {"notes": ["The values leave out spin–orbit coupling, which takes the crystal's gap from 1.91 to 1.65 eV, and can move both band edges.", "Another cut of this face gives 0.67 J/m²."]}, "run_times": {"this_property": ["The learned potential PET-OMat, first guess at the structure, which DFT may not use (2 atoms): 8 s on 4 vCPUs (Intel Xeon).", "The learned potential PET-OMat, screening and relaxations of candidate slabs, 3 runs (at most 128 atoms): from 23 s (1 face) to 40 s (8 faces) on 16 vCPUs (AMD EPYC), summing to 91 s.", "r²SCAN+rVV10 relaxation in a fixed cell, 2 runs (16 k-points, cell with vacuum): 19 s (8 atoms, 5 steps) and 22 s (12 atoms, 4 steps) on 4 vCPUs (AMD EPYC).", "r²SCAN+rVV10 relaxation in a fixed cell, 8 runs (cell with vacuum): from 10 s (12 atoms, 12 k-points, 4 steps) to 87 s (56 atoms, 6 k-points, 5 steps) on 16 vCPUs (AMD EPYC), summing to 4.3 min.", "r²SCAN+rVV10 single point, 14 runs: from 6 s (2 atoms, 175 k-points) to 35 s (20 atoms, 9 k-points, cell with vacuum) on 4 vCPUs (AMD EPYC), summing to 3.5 min.", "r²SCAN+rVV10 single point, 6 runs (cell with vacuum): from 14 s (24 atoms, 9 k-points) to 47 s (56 atoms, 6 k-points) on 16 vCPUs (AMD EPYC), summing to 2.5 min.", "r²SCAN+rVV10 single point with band energies, 5 runs (cell with vacuum): from 12 s (12 atoms, 25 k-points, bands at 17 k-points) to 2.2 min (56 atoms, 6 k-points, bands at 14 k-points) on 16 vCPUs (AMD EPYC), summing to 4.2 min.", "r²SCAN+rVV10 single point with band energies (2 atoms, 5×5×5 k-mesh, bands at 1 k-point): 5 s on 4 vCPUs (AMD EPYC).", "HSE06 single point with band energies (2 atoms, 5×5×5 k-mesh, bands at 1 k-point): 4 s on 16 vCPUs (AMD EPYC).", "HSE06 single point, 5 runs (cell with vacuum): from 13 s (8 atoms, 9 k-points) to 75 s (40 atoms, 2 k-points) on 16 vCPUs (AMD EPYC), summing to 3.2 min.", "Together these used 4.5 vCPU-hours.", "These runs were for 5 cuts of its faces together."]}}